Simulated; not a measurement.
{"formula": "Na2HgO2", "space_group": "I4/mmm", "property": "point defect", "of": {"defect": "Mg on Na's site"}, "method": {"name": "HSE06 supercell at one k-point, with the atoms held where r²SCAN left them after a search in PBEsol, and corrected for its size", "program": "VASP 6.6.1, with our DFT code for the band gap and the permittivities, and pydefect 0.10.1 for the correction"}, "notes": ["Charges from +1 to −1 were calculated, in a supercell of 60 atoms whose images lie 9.8 Å apart. There, at one mean-value k-point, away from Γ, VASP relaxed ten defect structures with PBEsol, and then, with r²SCAN, the best at each charge that the defect held. A relaxation stops, often at its first step in the second functional, once it is predicted to gain under 4 meV more in the first or 8 meV in the second, and that gain is counted. One that runs out of steps may have up to 50 meV left. The size correction (after Kumagai and Oba) uses a static permittivity of 5.8 to 7.3 by axis.", "Only the nearest neighbours are listed, so longer bonds may be left out.", "The remaining notes are on the crystal's structure and ground state.", "The gap in r²SCAN is typically 20 to 30% too narrow, by our tests."], "caution": "Some of these results are doubtful; see the notes after them.", "values": {"host_band_gap_eV": 2.96, "stable_charges": [1, 0], "further_charges_may_be_stable": true, "transition_levels": [{"charges": "+1/0", "above_valence_band_eV": null, "below_conduction_band_eV": null}]}, "structure": {"cell": {"a": 3.388, "c": 13.296}, "sites": [["Na", "4e", 0, 0, 0.3229], ["Hg", "2a", 0, 0, 0], ["O", "4e", 0, 0, 0.1487]], "relaxed_in": "r²SCAN", "starting_structure": "a measured one from the Crystallography Open Database"}, "ground_state": {"method": "r²SCAN", "program": "our DFT code", "energy_above_hull_meV_per_atom": 0, "magnetic_order": "none"}, "notes_on_the_results": {"notes": ["VASP then ran HSE06 on two of the defect's structures and on the perfect cell, with the atoms held. Those are the states that were stable in r²SCAN or might become so, and the hybrid hasn't tested any other charge. The valence-band top is the perfect cell's highest level, moved by r²SCAN's step from its k-point to the true top, and the gap of 3.0 eV is HSE06's by our DFT code. These values leave out spin–orbit coupling, which narrows the ground state's gap by 0.09 eV.", "As the Fermi level rises through the gap, the defect's charge goes from +1 to 0. (+1/0) isn't settled: at a charge of 0, the search for a trapped electron found only one that has at most a quarter of its orbital on any one atom, and whose depth this method can't give. Such a carrier can still be a small polaron that one atom shares with its neighbours. By r²SCAN or r²SCAN+rVV10, with the self-interaction taken out, most that we examined had over two thirds of their orbital on seven atoms. It isn't known whether the defect can turn negative.", "Counting from the valence-band top, the study from r²SCAN's energies, in the same gap, has (+1/0) not settled.", "At a charge of +1, it has 5 O at 2.01 to 2.15 Å, where Na had 5 O at 2.32 to 2.43 Å.", "In HSE06 some of the charge is in a band at a charge of 0, so that state is left out.", "At a charge of −1 the extra electrons spread widely from each of the search's usual starting structures that settled in PBEsol, whose conduction band lies too low. So four distorted starting structures were relaxed again at a k-point where that band lies 0.54 eV higher. None gave a settled structure with those electrons localised in the gap. A DX centre isn't ruled out.", "These further numbers aren't settled. A state at a charge of 0 isn't counted, since some of the charge is in a band. If it is counted, then by HSE06's own states, at +1 and 0, (+1/0) lies 0.39 eV below the conduction-band bottom. The energy of an electron in a wide orbital depends on the cell. At its one k-point, the perfect crystal's lowest empty level lies 0.00 eV above the conduction-band bottom, and the electron gains up to 0.14 eV by exchange with itself.", "HSE06 often makes so wide a gap too narrow, by a few tenths of an eV or, in the widest, by over 2 eV, so levels may lie further from one edge or both than is given, and one just inside the true gap may be missed.", "The remaining notes are on the crystal's structure and ground state.", "Learned potentials relaxed some other structures of this formula and put them higher, and DFT didn't calculate them, so one may still be lower."], "on_the_method": {"known_error": "Twenty donors' levels were 0.13 eV from measured ones on average, but the eight deeper than 0.1 eV were 0.3 off and the worst 1.2."}}, "run_times": {"this_property": ["Our DFT code, r²SCAN single point (5 atoms, 147 k-points): 3 s on 4 vCPUs (AMD EPYC).", "Our DFT code, HSE06 single point with band energies, 2 runs (5 atoms, 147 k-points): 14 s (bands at 1 k-point) and 19 s (bands at 2 k-points) on 16 vCPUs (AMD EPYC).", "Our DFT code, r²SCAN single point with band energies (5 atoms, 243 k-points, bands at 4 k-points): 5 s on 4 vCPUs (AMD EPYC).", "Our DFT code, r²SCAN DFPT Γ-point phonons, permittivity and Born charges with their ground state (5 atoms, 243 k-points, further k-points of its own for the field's response): 24 s on 4 vCPUs (AMD EPYC).", "pydefect, finite-size charge corrections, 13 runs: 2 to 3 s each on 4 vCPUs (AMD EPYC), summing to 31 s.", "Its runs, timed or not, include those on the perfect crystal, and the semilocal search for the defect's structures."]}}